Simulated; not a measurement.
{"formula": "TaVGaC", "space_group": "P6_3mc", "property": "plasma frequency and Fermi velocity", "method": {"name": "r²SCAN", "program": "The DFT code and BoltzTraP2 26.3.1", "known_error": "In our tests on 28 metals, its plasma frequencies missed the measured ones by 13% in the median and were mostly too high, most of all in the magnets Fe and FeSn, at 1.7 and 2.6 times the measured."}, "notes": ["BoltzTraP2 interpolated the bands from 364 irreducible k-points. The sums over the Fermi surface are at 300 K, without spin–orbit coupling. The plasma frequency is Drude's, unscreened. All electrons are taken to have one mean free path λ, which isn't calculated. Correlations that make electrons heavier are left out.", "These are the figures of the magnetic order that is given, and can change much with that order."], "caution": "The crystal's structure or ground state is in some doubt; see the notes after the results.", "values": {"plasma_frequency_eV": 4.06, "rms_fermi_velocity_1e5_m_per_s": 4.3, "resistivity_times_mean_free_path_1e-16_ohm_m2": 14.0, "lowest_plasma_frequency_eV": 2.6, "highest_plasma_frequency_eV": 4.62, "resistivity_times_mean_free_path_along_best_axis_1e-16_ohm_m2": 10.9, "resistivity_times_mean_free_path_along_worst_axis_1e-16_ohm_m2": 32.0, "spin_polarisation_of_current_percent": -9}, "structure": {"cell": {"a": 3.029, "c": 13.14}, "sites": [["Ta", "2b", "1/3", "2/3", 0], ["V", "2b", "1/3", "2/3", 0.3235], ["Ga", "2b", "1/3", "2/3", 0.6682], ["C", "2a", 0, 0, 0.4022]], "relaxed_in": "r²SCAN", "starting_structure": "a calculated one from the Open Quantum Materials Database"}, "ground_state": {"method": "r²SCAN", "program": "dft", "energy_above_hull_meV_per_atom": 20, "magnetic_order": "ferromagnetic", "kind_of_order_is_decided_in_this_method": false}, "notes_on_the_results": {"notes": ["The plasma frequency is 4.62 eV in the ab plane and 2.60 along c, with a root mean square of 4.06.", "The resistivity times λ is 10.9 × 10⁻¹⁶ Ω m² in the ab plane and 32.0 along c, with a harmonic mean of 14.0.", "The mean plasma frequency is 2.73 eV for the majority spin and 3.00 eV for the minority spin, which add in squares. In these sums the two spins have 0.19 and 0.25 states per eV and atom, with root-mean-square velocities of 4.39 and 4.23 × 10⁵ m/s. With one relaxation time, the current's spin polarisation is 9%, in favour of the minority spin.", "The remaining notes are on the crystal's structure and ground state.", "The magnetic order is undecided, since the lowest states are too close to rank with confidence. DFT often gives a metal weak moments that the real one lacks, so this one's may not be real."]}, "run_times": {"this_property": ["r²SCAN single point with band energies, 5 runs (8 atoms, 1,024 k-points, spin-polarised): from 13 s (bands at 81 k-points) to 26 s (bands at 320 k-points) on 16 vCPUs (AMD EPYC), summing to 1.7 min.", "BoltzTraP2, band interpolation and Boltzmann transport, 3 runs (8 atoms, 10 bands): from 5 s (156 irreducible k-points) to 8 s (364 irreducible k-points) on 4 vCPUs (AMD EPYC), summing to 19 s.", "Together these used 29 vCPU-minutes."]}}